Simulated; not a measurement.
{"formula": "Li2ZnSnSe4", "space_group": "Pc", "property": "a calculation that gave no result", "of": "relaxed structure and ground state", "method": {"name": "r²SCAN", "program": "ABINIT 10.8.3", "in_general": "The crystal is relaxed with density functional theory in ABINIT, a plane-wave PAW code, using r²SCAN, a meta-GGA functional, with spin. DFT starts from a learned potential's guess (PET-MAD or PET-OMat) where that lies near the starting structure, and from the starting structure too where the guess goes far. A few collinear magnetic orders are tried wherever a moment survives, and the relaxation keeps the starting symmetry unless such an order lowers it. All this is at 0 K, for perfectly ordered crystals, without zero-point energy, spin–orbit coupling, a Hubbard U or long-range dispersion forces. ABINIT's PAW files are the JTH set, which was made with PBE."}, "notes": ["Its times may leave out other runs that it had begun."], "structure": {"relaxed_in": null, "starting_structure": "a measured one from the Crystallography Open Database", "before_relaxation": {"space_group": "Pc", "cell": {"a": 6.685, "b": 7.03, "c": 10.671, "beta": 128.74}, "sites": [["Li", "2a", 0, 0.159, 0], ["Li", "2a", 0.262, 0.3307, 0.766], ["Zn", "2a", 0.7396, 0.3249, 0.248], ["Sn", "2a", 0.4905, 0.1733, 0.4991], ["Se", "2a", 0.1115, 0.1819, 0.4969], ["Se", "2a", 0.3713, 0.329, 0.2493], ["Se", "2a", 0.6181, 0.165, 0.0036], ["Se", "2a", 0.8616, 0.343, 0.7473]]}}, "notes_on_the_results": {"notes": ["The electrons did not reach self-consistency."]}, "run_times": {"this_calculation": ["ABINIT, r²SCAN single point, with its SCF unconverged, 2 runs (16 atoms, 12 k-points, spin-polarised, light settings): 2.3 to 3.9 h each on 16 vCPUs.", "ABINIT, check of an input that wasn't run, unfinished: 2 s on 16 vCPUs (AMD EPYC).", "Together these used 98 vCPU-hours."]}}